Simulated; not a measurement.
{"material": "amorphous In₈₇Zn₁₃ oxide", "nominal_atomic_percent": {"In": 35.73, "O": 58.93, "Zn": 5.34}, "how_its_cells_were_made": "The learned potential PET-MAD-S 1.6 cooled 6 melts of about 101 atoms (starting temperature 3100 to 3400 K) at 69 to 76 K/ps, with its pressure corrected to DFT's, to 45% of their starting temperature, and then to 300 K in a few ps. VASP, in r²SCAN+rVV10 without spin, then relaxed each glass's atoms and volume at 0 K. Springs kept the hot anions from pairing. So fast a quench leaves more disorder than a real glass has, and the composition may really crystallise or unmix.", "cells": 6, "density": {"method": "The volume that VASP's r²SCAN+rVV10 gave after the learned potential's quench.", "known_error": "It was 4% from the measured density (root mean square) in 45 oxide glasses and dense films.", "g_per_cm3": 6.79}, "thermal_conductivity": {"method": "Calculated by the harmonic theory of Allen and Feldman, in r²SCAN+rVV10 without spin, by our plane-wave PAW DFT code. That relaxed each cell's atoms again at its volume, to 0.003 eV/Å, and found its force constants by perturbation theory, at 500 eV and Γ. They were interpolated to 4×4×4 wavevectors, with the long-ranged forces of the Born charges. Those forces are left out in cell 2, where the filled and empty levels at that k-point, which may be a defect's, lie within 0.5 eV, and the levels there are smeared by 0.05 eV. A mode's diffusivity sums its couplings to the others by the heat flux, and we gave that sum's delta function a Gaussian's standard deviation of 0.93 to 0.99 meV, which is four spacings of the lower half of the modes. The modes have Bose–Einstein statistics, and the structure is frozen at every temperature. Anharmonicity, the long free paths of sound waves, any electrons' heat and a film's interfaces are left out.", "known_error": "It usually reads low, and it failed its check on films. For about 55 bulk oxide glasses at room temperature, it gave a median 0.8 of the measured value, and 0.65 to 1.1 for eight in ten. About a quarter of those were measured as diffusivities, which we multiplied by our own heat capacities. For 19 oxide and nitride films the median was 0.8 too, but that range was 0.5 to 1.6, and it predicted the changes between one laboratory's films no better than assuming none. In–Zn and In–Ga–Zn oxides read 0.45 to 0.75, and no oxide of Hf or Zr could be checked. Other temperatures are nearly unchecked, and the cold values can be much lower still, as Si₃N₄'s was at 100 K.", "numerical_tests": "In tests on three to fourteen oxide cells each, other k-points, a higher cutoff or HSE06 moved the value at 300 K by under 2%. Twice the atoms moved Al₂O₃'s by 2%, and SiO₂'s by −1 ± 8%. VASP's force constants, with our own sum, agreed within 3% in two cells.", "cautions": ["Some of these results are doubtful; see the notes after them."], "at_300_k_w_per_m_k": 0.807, "its_standard_error_over_the_cells": 0.02, "by_cell_at_300_k_w_per_m_k": {"1": 0.769, "2": 0.733, "3": 0.819, "4": 0.863, "5": 0.821, "6": 0.833}, "thermal_diffusivity_at_300_k_mm2_per_s": 0.321, "by_temperature_w_per_m_k": {"100 K": 0.458, "150 K": 0.6, "200 K": 0.697, "250 K": 0.762, "300 K": 0.807, "400 K": 0.859, "500 K": 0.887, "600 K": 0.903}, "notes_on_the_results": {"cautions": ["In cells 4 and 6, the Bragg reflections are near or over our limit for a glass, so there may be some crystalline order."]}}, "minimum_thermal_conductivity": {"method": "Cahill and Pohl's formula, for comparison, with the speeds of sound from Voigt's averages of VASP's r²SCAN+rVV10 elastic constants. For those a learned potential proposed how the ions follow a strain.", "known_error": "For about 75 oxides and nitrides, the value at 300 K was a median 1.0 times the measured one, and 0.7 to 1.6 for eight in ten. Such cells' Young's moduli average about a fifth under the measured ones, so the speeds are probably a tenth low.", "longitudinal_and_transverse_speeds_km_per_s": [5.02, 2.47], "at_300_k_w_per_m_k": 0.89, "at_high_temperature_w_per_m_k": 0.99}, "thermodynamics": {"method": "Our harmonic sums over the same r²SCAN+rVV10 modes of our DFT code, at constant volume.", "known_error": "They weren't checked against measurements. They leave out anharmonicity, expansion, the glass transition and the configurational entropy.", "heat_capacity_j_per_g_k": {"100 K": 0.171, "150 K": 0.246, "200 K": 0.302, "250 K": 0.342, "300 K": 0.37, "400 K": 0.405, "500 K": 0.423, "600 K": 0.434}, "vibrational_entropy_at_300_k_j_per_k_and_mole_of_atoms": 22.7, "zero_point_energy_mev_per_atom": 59.1}, "vibrations": {"method": "Our sums over the same harmonic r²SCAN+rVV10 modes and Allen–Feldman diffusivities of our DFT code, with the cells pooled. A participation ratio is 1 where all atoms share a mode's energy equally.", "known_error": "They weren't checked against measurements. In four cells of various glasses, VASP's wavenumbers agreed within about 5 cm⁻¹ (root mean square). So small a cell describes the lowest band poorly, and overstates a localised mode's participation ratio.", "columns": ["per cent of the modes", "their mean diffusivity in mm²/s", "per cent of the conductivity at 300 K", "their mean participation ratio at Γ", "per cent of the infrared intensity at Γ, by the Born charges of cells 1, 3, 4, 5 and 6"], "by_wavenumber_per_cm": {"0 to 50": [2.0, 0.803, 6.3, 0.18, 0.3], "50 to 100": [10.2, 0.454, 17.8, 0.29, 1.4], "100 to 150": [13.0, 0.414, 20.3, 0.32, 2.1], "150 to 200": [10.0, 0.39, 14.4, 0.35, 4.1], "200 to 250": [8.5, 0.252, 7.6, 0.34, 5.8], "250 to 300": [6.8, 0.18, 4.2, 0.29, 11.3], "300 to 350": [6.6, 0.23, 4.8, 0.27, 15.7], "350 to 400": [7.0, 0.27, 5.6, 0.27, 16.6], "400 to 450": [7.3, 0.292, 5.9, 0.29, 17.8], "450 to 500": [7.1, 0.28, 5.1, 0.29, 9.9], "500 to 550": [6.9, 0.237, 3.9, 0.27, 6.4], "550 to 600": [6.3, 0.189, 2.5, 0.23, 4.1], "600 to 650": [5.2, 0.119, 1.2, 0.14, 2.4], "650 to 700": [2.7, 0.049, 0.2, 0.06, 1.9], "700 to 750": [0.3, 0.004, 0.0, 0.02, 0.2]}}, "dielectric_response": {"method": "Perturbation theory in r²SCAN+rVV10 by our DFT code, on a shifted 2×2×2 mesh, with the ions' part from the harmonic modes at Γ. One soft mode can dominate that part in a cell, so these are medians over cells 1, 3, 4, 5 and 6.", "known_error": "These weren't themselves checked against measurements. In 356 oxide cells both constants were a median 2% above those of a method in VASP, whose static constant erred by about 25% against measured oxides. That one was 1.6 to 1.8 times too high for five of nine films with much La or Zr, and only 0.4 to 0.6 of the four highest measured constants, those of Nb₂O₅, SrTa₂O₆, LaLuO₃ and a bismuth borate.", "electronic_dielectric_constant": 4.57, "static_dielectric_constant": 15.9, "mean_born_charges_e": {"In": 3.24, "O": -2.17, "Zn": 2.16}}, "run_times": ["r²SCAN+rVV10 relaxation, perturbation theory with a field and Allen–Feldman sums in our DFT code, 5 runs (100 to 102 atoms): 599 to 863 s each on 16 vCPUs (AMD EPYC).", "r²SCAN+rVV10 relaxation, perturbation theory and Allen–Feldman sums in our DFT code (102 atoms): 473 s on 16 vCPUs (AMD EPYC)."]}